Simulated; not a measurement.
{"formula": "La3Mo2O10", "space_group": "P1", "property": "electric field gradients and quadrupole couplings", "method": {"name": "r²SCAN+U (U = 2.7 eV on Mo)", "program": "dft", "known_error": "In our tests on 74 crystals, none a known magnet or with a U, 83 quadrupole couplings lay typically 10% from the measured ones, but small ones can be far off, and in four salts with nearly degenerate d orbitals Fe's Mössbauer splittings were mostly 1.6 to 3 times too large."}, "notes": ["The gradients are for atoms at rest. Vzz is the tensor's principal value of largest size. A coupling is the size of eQVzz/h, for the isotope's tabulated quadrupole moment Q (Stone, IAEA, INDC(NDS)-0833, 2021). A site's number counts its element's sites in the structure's order.", "The gradients are those of the magnetic state, whose order, uneven filling of the orbitals or slight distortion can give a site a gradient or an asymmetry that the structure's symmetry forbids. Where it makes a site's atoms differ, the largest is given. An NQR line leaves out the hyperfine field of that order, which would split it.", "The remaining notes are on the crystal's structure and ground state.", "The gap in r²SCAN+U may be too narrow, but a U on Mo or W can also open a gap in a crystal that is really a metal.", "r²SCAN+U can choose the wrong magnetic order, or give one to a crystal that really has none.", "A U can give moments to a compound with one d electron that really has none, as it does the metal SrVO₃, and VO₂, whose ions really pair."], "caution": "Some of these results are doubtful; see the notes after them.", "values": {"sites": {"La1": {"Vzz_1e21_V_per_m2": 17.5, "asymmetry": 0.35, "Vzz_axis": "at 85° to its shortest bond (to O)", "isotope": "139La", "quadrupole_coupling_size_MHz": 87.2, "highest_NQR_line_MHz": 18.4}, "La2": {"Vzz_1e21_V_per_m2": -15.3, "asymmetry": 0.65, "Vzz_axis": "towards a neighbouring O", "isotope": "139La", "quadrupole_coupling_size_MHz": 76.2, "highest_NQR_line_MHz": 15.6}, "La3": {"Vzz_1e21_V_per_m2": -21.1, "asymmetry": 0.37, "Vzz_axis": "towards a neighbouring O", "isotope": "139La", "quadrupole_coupling_size_MHz": 105, "highest_NQR_line_MHz": 22.2}, "Mo1": {"Vzz_1e21_V_per_m2": -10.2, "asymmetry": 0.55, "isotope": "95Mo", "quadrupole_coupling_size_MHz": 5.42, "highest_NQR_line_MHz": 1.54}, "Mo2": {"Vzz_1e21_V_per_m2": 11.0, "asymmetry": 0.77, "isotope": "95Mo", "quadrupole_coupling_size_MHz": 5.84, "highest_NQR_line_MHz": 1.61}, "O1": {"Vzz_1e21_V_per_m2": 3.64, "asymmetry": 0.46, "isotope": "17O", "quadrupole_coupling_size_MHz": 2.25, "highest_NQR_line_MHz": 0.65}, "O2": {"Vzz_1e21_V_per_m2": 4.38, "asymmetry": 0.51, "isotope": "17O", "quadrupole_coupling_size_MHz": 2.71, "highest_NQR_line_MHz": 0.777}, "O3": {"Vzz_1e21_V_per_m2": 4.21, "asymmetry": 0.96, "isotope": "17O", "quadrupole_coupling_size_MHz": 2.61, "highest_NQR_line_MHz": 0.694}, "O4": {"Vzz_1e21_V_per_m2": 2.92, "asymmetry": 0.89, "isotope": "17O", "quadrupole_coupling_size_MHz": 1.81, "highest_NQR_line_MHz": 0.486}, "O5": {"Vzz_1e21_V_per_m2": 4.93, "asymmetry": 0.67, "isotope": "17O", "quadrupole_coupling_size_MHz": 3.05, "highest_NQR_line_MHz": 0.853}, "O6": {"Vzz_1e21_V_per_m2": 3.12, "asymmetry": 0.45, "isotope": "17O", "quadrupole_coupling_size_MHz": 1.93, "highest_NQR_line_MHz": 0.559}, "O7": {"Vzz_1e21_V_per_m2": 2.4, "asymmetry": 0.41, "isotope": "17O", "quadrupole_coupling_size_MHz": 1.49, "highest_NQR_line_MHz": 0.432}, "O8": {"Vzz_1e21_V_per_m2": 4.35, "asymmetry": 0.28, "isotope": "17O", "quadrupole_coupling_size_MHz": 2.69, "highest_NQR_line_MHz": 0.795}, "O9": {"Vzz_1e21_V_per_m2": 3.59, "asymmetry": 0.39, "isotope": "17O", "quadrupole_coupling_size_MHz": 2.22, "highest_NQR_line_MHz": 0.647}, "O10": {"Vzz_1e21_V_per_m2": -1.32, "asymmetry": 0.84, "isotope": "17O", "quadrupole_coupling_size_MHz": 0.82, "highest_NQR_line_MHz": 0.223}}}, "structure": {"cell": {"a": 5.535, "b": 6.474, "c": 7.045, "alpha": 83.44, "beta": 67.57, "gamma": 67.5}, "sites": [["La", "1a", 0, 0, 0], ["La", "1a", 0.2412, 0.4241, 0.2128], ["La", "1a", 0.6198, 0.216, 0.5926], ["Mo", "1a", 0.4391, 0.853, 0.3791], ["Mo", "1a", 0.8017, 0.5679, 0.8273], ["O", "1a", 0.1057, 0.378, 0.8891], ["O", "1a", 0.1176, 0.0571, 0.3198], ["O", "1a", 0.3618, 0.951, 0.6388], ["O", "1a", 0.3874, 0.5741, 0.4345], ["O", "1a", 0.4368, 0.7031, 0.0108], ["O", "1a", 0.5785, 0.1291, 0.2955], ["O", "1a", 0.666, 0.2957, 0.9007], ["O", "1a", 0.8085, 0.7143, 0.1947], ["O", "1a", 0.8523, 0.498, 0.5741], ["O", "1a", 0.8558, 0.8282, 0.7761]], "relaxed_in": "r²SCAN+U (U = 2.7 eV on Mo)", "starting_structure": "a calculated one from the Alexandria database"}, "ground_state": {"method": "r²SCAN+U", "program": "dft", "energy_above_hull_meV_per_atom": 47, "magnetic_order": "ferromagnetic", "kind_of_order_is_decided_in_this_method": false}, "notes_on_the_results": {"notes": ["Where the asymmetry is near 1, Vzz's sign and axis say little.", "The remaining notes are on the crystal's structure and ground state.", "Learned potentials relaxed some other structures of this formula and put them higher, and DFT didn't calculate them, so one may still be lower.", "The magnetic order is undecided, since the lowest states are too close to rank with confidence.", "The gap depends on the order: in r²SCAN+U and on the same k-points, another state, with opposed spins and no net moment, has a gap that is 0.07 eV wider.", "The electrons with a U may settle in several states, and this is the lowest that a search found in this cell."]}, "run_times": {"this_property": ["r²SCAN+U single point with electric field gradients (15 atoms, 192 k-points, spin-polarised): 1.8 min on 16 vCPUs (AMD EPYC)."]}}